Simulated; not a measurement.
{"formula": "NiTiAsO6", "space_group": "P-31c", "property": "magnetocrystalline anisotropy and orbital moments", "method": {"name": "r²SCAN with spin–orbit coupling, by second variation with a local stand-in for r²SCAN's exchange–correlation kernel in the spins' response", "program": "dft", "known_error": "On insulators with first-row d³ or high-spin d⁵ ions in our tests, it missed the measured anisotropy by up to 0.35 meV per magnetic atom."}, "notes": ["These values belong to the calculated collinear order, which may well not be the real one, and another order would have others.", "The finest k-mesh has 864 points, with 197 empty bands and a smearing of 0.1 eV.", "The remaining notes are on the crystal's structure and ground state.", "In our tests on oxides, the gap in r²SCAN with a U missed measured ones by 0.5 eV on average, and was about as often too wide as too narrow.", "r²SCAN+U can choose the wrong magnetic order, or give one to a crystal that really has none."], "caution": "Some of these results are doubtful; see the notes after them.", "structure": {"cell": {"a": 4.959, "c": 8.515}, "sites": [["Ni", "2b", 0, 0, 0], ["Ti", "2c", "1/3", "2/3", 0.25], ["As", "2d", "2/3", "1/3", 0.25], ["O", "12i", 0.0194, 0.3619, 0.6326]], "relaxed_in": "r²SCAN+U (U = 2.4 eV on Ni and 1.4 eV on Ti)", "starting_structure": "a calculated one from the Alexandria database"}, "values": {"anisotropy_constant_MJ_per_m3": null}, "ground_state": {"method": "r²SCAN+U", "program": "dft", "energy_above_hull_meV_per_atom": 169, "magnetic_order": "antiferromagnetic", "kind_of_order_is_decided_in_this_method": false}, "notes_on_the_results": {"notes": ["None of the figures below is given as a value, since r²SCAN loses the gap that the crystal has in its ground state.", "Spin–orbit coupling is added to the collinear state by second variation. In r²SCAN the spin moments within atomic spheres are Ni ±1.80; O ±0.29 and ±0.09 μB. This calculation leaves out the U, so its moments and gap differ from the ground state's.", "The easiest direction comes out as [120]. Spins along [−0.64 0 1] cost 0.082 meV per magnetic atom more, and along [1 0 0.22], the hardest, 0.293. The barrier between the first two is K = 0.145 MJ/m³, to within about 0.030 from the k-points and their smearing. The order has less symmetry than the crystal, and this is for the domain whose spins are reversed by the shortest step along [110] and kept by that along a.", "Orbital moments within atomic spheres, in second variation, with the spins along [120] and then along [−0.64 0 1], and positive where parallel to the atom's spin: Ni 0.099 and 0.092 μB.", "In the calculated order, spins are parallel out to 4.26 Å, and opposed in 2/3 of the Ni–Ni pairs at 4.96 Å and in 2/3 at 6.54 Å. The real crystal's pattern can be another.", "The remaining notes are on the crystal's structure and ground state.", "The magnetic order is undecided, since the runs disagree on how the lowest states rank.", "In its magnetic order, a distortion strains the crystal by up to 2.2% and shifts atoms by up to 0.07 Å, which is averaged out in the structure that is given."]}, "run_times": {"this_property": ["r²SCAN single point with force-theorem magnetic anisotropy, 3 runs (36 atoms, spin-polarised): from 1.7 min (54 k-points) to 12 min (108 k-points, 864-point k-mesh for the non-self-consistent bands) on 16 vCPUs (AMD EPYC), summing to 16 min.", "pymatgen, Ewald sums of magnetic dipoles: 2 s on 4 vCPUs (AMD EPYC).", "Together these used 4.4 vCPU-hours."]}}